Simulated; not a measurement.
{"material": "amorphous Sn₀.₈Al₀.₂O₁.₉ on 4H-SiC", "family": "amorphous insulators on GaN and silicon carbide", "design": {"channel": "4H-SiC", "host": "Sn", "guest": "Al", "share": 0.2, "nitrogen": 0}, "what": "one cell of amorphous Sn₀.₈Al₀.₂O₁.₉", "formula": "Al8Sn32O76", "method": "Quenched from the melt with the learned potential PET-MAD, which also gave the vibrations, and relaxed with its cell in r²SCAN (our DFT code). The gap with vibrations is from one snapshot, so its difference from the gap at rest is noisy. A gap is at Γ. It passes over one filled level for every 20 anions, and up to as many empty ones that are spread over fewer than ten atoms. The optical permittivity is from r²SCAN in VASP.", "check_against_measurements": {"summary": "Barriers for holes were compared with 18 photoemission values from three groups, mostly of simple oxides on GaN. A change of insulator within one group's values was 0.63 eV off, against 1.03 eV for predicting no change, but among the metal oxides alone it was hardly better than predicting no change. Barriers for electrons failed the same check (1.6 eV off, no better than no change), and oxynitrides, the interface's own dipole and the other properties are unchecked.", "properties": {"barrier for holes": {"bar": "missed, with an error in a change of 0.63 eV, where 0.5 was allowed and predicting no change gives 1.03", "least_change_taken_as_resolved": "0.65 eV"}}, "failed": {"barrier for electrons": "an error in a change of 1.63 eV, against a bar of 0.50 and 1.60 for predicting no change"}}, "known_limit": "Against 12 measured cases on GaN and SiC, ten of this method's conduction edges were within about 0.8 eV, as often high as low. MgO's was about 3 eV too low, and that of an oxide of Al and Ti 1.5 eV too high. So a change in the barrier for electrons between insulators was no better than predicting none.", "caveats": ["By our own rule, a cell is partly crystallised if its cations' strongest Bragg peak is over half a perfect crystal's. Glassy ones have 0.15 to 0.4 of it, and some lie between.", "The hybrid's gaps of these glasses can miss those of real films by about 2 eV either way. Silica's is 9.9 eV against a measured 8.9 (Afanas'ev and Stesmans, 2000), and MgO's barriers on GaN are 2.3 eV for holes and 0.1 for electrons, against a measured 1.2 and 2.8 (Supardan and colleagues, 2019)."], "quench_ps": 14.7, "partly_crystallised": false, "density_g_cm3": 5.741, "optical_permittivity_zz": 3.808, "gap_ev": {"r2scan": 1.806, "hse06": 2.849, "dielectric_dependent_pbe0": 3.705, "dielectric_dependent_pbe0_with_vibrations": 3.452}, "cations": {"Al": {"anions_around": 4.75, "median_bond_angstrom": 1.852}, "Sn": {"anions_around": 5.625, "median_bond_angstrom": 2.059}}, "largest_force_left_ev_angstrom": 0.012, "structure_from_learned_potential": {"lattice_angstrom": [[11.498, 0.0, 0.0], [0.0, 11.498, 0.0], [0.0, 0.0, 11.498]], "sites_fractional": [["O", 0.3623, 0.8068, 0.7363], ["Al", 0.1306, 0.0396, 0.6397], ["O", 0.4433, 0.9981, 0.8289], ["O", 0.5816, 0.765, 0.2865], ["Sn", 0.2321, 0.5244, 0.5216], ["O", 0.6227, 0.1084, 0.8608], ["Sn", 0.8827, 0.9394, 0.8316], ["O", 0.95, 0.8445, 0.9531], ["Sn", 0.5113, 0.3996, 0.4419], ["O", 0.4094, 0.4786, 0.802], ["O", 0.5842, 0.8265, 0.6693], ["Sn", 0.963, 0.6423, 0.6979], ["O", 0.4698, 0.3501, 0.2741], ["Sn", 0.6236, 0.4342, 0.0082], ["O", 0.1031, 0.646, 0.5841], ["O", 0.0662, 0.0135, 0.7802], ["Sn", 0.4044, 0.97, 0.2147], ["Sn", 0.5734, 0.0936, 0.4418], ["O", 0.8706, 0.1751, 0.4479], ["Sn", 0.3194, 0.226, 0.3009], ["O", 0.2214, 0.927, 0.9384], ["O", 0.4595, 0.1416, 0.2245], ["O", 0.6714, 0.6223, 0.0752], ["O", 0.8696, 0.6001, 0.5467], ["O", 0.7933, 0.2493, 0.1838], ["Sn", 0.7875, 0.3127, 0.5268], ["O", 0.2204, 0.3922, 0.6645], ["O", 0.4252, 0.1972, 0.4526], ["Sn", 0.9154, 0.4607, 0.897], ["O", 0.6779, 0.9565, 0.4699], ["O", 0.098, 0.4544, 0.4331], ["Sn", 0.6086, 0.2463, 0.2119], ["O", 0.7159, 0.4491, 0.6151], ["O", 0.488, 0.3505, 0.6095], ["O", 0.7238, 0.2107, 0.6466], ["O", 0.4657, 0.5813, 0.2697], ["O", 0.9275, 0.9185, 0.4649], ["Sn", 0.9553, 0.5538, 0.3916], ["Sn", 0.6822, 0.703, 0.9224], ["O", 0.1018, 0.7281, 0.7929], ["O", 0.1399, 0.8938, 0.5653], ["Sn", 0.6441, 0.6075, 0.2509], ["Sn", 0.3845, 0.8602, 0.9156], ["O", 0.9011, 0.3148, 0.8028], ["Al", 0.4689, 0.7258, 0.6326], ["Al", 0.4145, 0.7097, 0.341], ["Sn", 0.0848, 0.0329, 0.2064], ["O", 0.0144, 0.4799, 0.2185], ["O", 0.9184, 0.9812, 0.217], ["O", 0.0833, 0.7207, 0.1086], ["O", 0.3061, 0.1553, 0.9941], ["Al", 0.7014, 0.5932, 0.5437], ["O", 0.2569, 0.5684, 0.167], ["O", 0.6405, 0.2742, 0.4201], ["Sn", 0.7616, 0.207, 0.8115], ["Al", 0.3814, 0.4702, 0.2041], ["O", 0.2681, 0.6652, 0.3905], ["O", 0.7729, 0.989, 0.6948], ["O", 0.6503, 0.3427, 0.848], ["O", 0.7995, 0.4276, 0.0201], ["Al", 0.5906, 0.8343, 0.4233], ["Sn", 0.7994, 0.8724, 0.5637], ["O", 0.2798, 0.7183, 0.9587], ["Sn", 0.466, 0.1425, 0.9382], ["Sn", 0.3948, 0.1923, 0.6329], ["O", 0.0666, 0.0809, 0.0453], ["O", 0.5707, 0.6046, 0.6394], ["O", 0.1593, 0.2607, 0.8342], ["O", 0.2049, 0.2314, 0.4265], ["O", 0.6168, 0.5496, 0.8718], ["O", 0.2452, 0.4608, 0.9431], ["O", 0.7129, 0.8643, 0.8786], ["O", 0.5638, 0.2602, 0.0424], ["Sn", 0.1486, 0.4476, 0.1002], ["Sn", 0.1104, 0.7906, 0.9564], ["O", 0.8193, 0.5841, 0.2693], ["O", 0.6607, 0.4265, 0.1901], ["O", 0.347, 0.4417, 0.425], ["O", 0.0606, 0.1704, 0.5971], ["O", 0.6325, 0.5262, 0.4177], ["Sn", 0.8505, 0.4177, 0.1924], ["O", 0.4674, 0.757, 0.4796], ["Sn", 0.1805, 0.7198, 0.2482], ["Al", 0.0533, 0.8473, 0.4326], ["O", 0.4984, 0.7257, 0.9269], ["Sn", 0.3817, 0.581, 0.9403], ["O", 0.3992, 0.2522, 0.8006], ["Sn", 0.6002, 0.9743, 0.7468], ["O", 0.8741, 0.3906, 0.375], ["O", 0.2701, 0.3509, 0.1845], ["O", 0.3295, 0.6336, 0.6194], ["O", 0.8468, 0.6168, 0.8446], ["Sn", 0.0378, 0.2674, 0.4371], ["O", 0.5287, 0.0789, 0.6151], ["O", 0.2718, 0.0824, 0.6666], ["Sn", 0.0558, 0.3173, 0.705], ["O", 0.8976, 0.8049, 0.6945], ["O", 0.0209, 0.1852, 0.2785], ["O", 0.1308, 0.8909, 0.306], ["O", 0.2561, 0.0684, 0.237], ["Sn", 0.8471, 0.1155, 0.2869], ["O", 0.7084, 0.7416, 0.4888], ["O", 0.484, 0.9565, 0.37], ["Al", 0.2864, 0.3689, 0.8151], ["O", 0.4587, 0.4821, 0.0605], ["O", 0.0361, 0.7051, 0.3652], ["Sn", 0.1648, 0.0978, 0.9094], ["O", 0.9536, 0.3594, 0.5716], ["O", 0.8597, 0.0961, 0.8956], ["O", 0.0289, 0.4936, 0.767], ["Sn", 0.2134, 0.7617, 0.6617], ["O", 0.0198, 0.3879, 0.0112], ["O", 0.345, 0.8035, 0.2304], ["Sn", 0.5727, 0.451, 0.7283], ["O", 0.4555, 0.9633, 0.0496], ["O", 0.6699, 0.0952, 0.2865]]}, "structure_after_r2scan": {"lattice_angstrom": [[11.519, -0.05, 0.075], [-0.05, 11.45, -0.067], [0.075, -0.067, 11.473]], "sites_fractional": [["O", 0.3633, 0.8065, 0.7349], ["Al", 0.1278, 0.0372, 0.6412], ["O", 0.4409, 0.9993, 0.8282], ["O", 0.5833, 0.7662, 0.2866], ["Sn", 0.2306, 0.5223, 0.5206], ["O", 0.6207, 0.1097, 0.8598], ["Sn", 0.8811, 0.9398, 0.8339], ["O", 0.9473, 0.8415, 0.9522], ["Sn", 0.5112, 0.4009, 0.4419], ["O", 0.4086, 0.4797, 0.8026], ["O", 0.5853, 0.8251, 0.6717], ["Sn", 0.9618, 0.6424, 0.6992], ["O", 0.4694, 0.3496, 0.2736], ["Sn", 0.6242, 0.4351, 0.0077], ["O", 0.1024, 0.6444, 0.5839], ["O", 0.0612, 0.013, 0.7814], ["Sn", 0.4073, 0.9694, 0.2158], ["Sn", 0.5755, 0.0948, 0.4418], ["O", 0.8714, 0.1761, 0.4444], ["Sn", 0.3217, 0.2256, 0.301], ["O", 0.2219, 0.9276, 0.9294], ["O", 0.4625, 0.1404, 0.2235], ["O", 0.6705, 0.6236, 0.0756], ["O", 0.869, 0.601, 0.5472], ["O", 0.7956, 0.2506, 0.1815], ["Sn", 0.788, 0.3146, 0.5243], ["O", 0.2206, 0.39, 0.6634], ["O", 0.4244, 0.1941, 0.4524], ["Sn", 0.9162, 0.4604, 0.8964], ["O", 0.6795, 0.9581, 0.471], ["O", 0.0977, 0.4523, 0.4305], ["Sn", 0.6103, 0.2465, 0.2118], ["O", 0.7148, 0.4499, 0.6139], ["O", 0.4873, 0.3505, 0.6088], ["O", 0.7244, 0.2101, 0.6425], ["O", 0.4668, 0.5811, 0.2705], ["O", 0.9315, 0.9204, 0.4715], ["Sn", 0.9557, 0.5531, 0.3918], ["Sn", 0.6802, 0.7046, 0.9237], ["O", 0.1006, 0.7284, 0.793], ["O", 0.1422, 0.8913, 0.5674], ["Sn", 0.6459, 0.6086, 0.2517], ["Sn", 0.3843, 0.8595, 0.9141], ["O", 0.9007, 0.3136, 0.8018], ["Al", 0.469, 0.7243, 0.6327], ["Al", 0.4151, 0.7098, 0.3419], ["Sn", 0.0872, 0.0303, 0.2081], ["O", 0.0146, 0.4803, 0.2189], ["O", 0.9206, 0.9782, 0.2215], ["O", 0.0857, 0.7328, 0.1124], ["O", 0.3044, 0.1582, 0.9937], ["Al", 0.7015, 0.5941, 0.5435], ["O", 0.257, 0.5685, 0.1654], ["O", 0.6398, 0.2748, 0.418], ["Sn", 0.7607, 0.2058, 0.8078], ["Al", 0.382, 0.47, 0.2042], ["O", 0.2683, 0.6643, 0.3909], ["O", 0.7718, 0.9906, 0.6968], ["O", 0.6506, 0.3431, 0.846], ["O", 0.7995, 0.4294, 0.0199], ["Al", 0.592, 0.8354, 0.4238], ["Sn", 0.7995, 0.8736, 0.5651], ["O", 0.2768, 0.7183, 0.9569], ["Sn", 0.4642, 0.1449, 0.9375], ["Sn", 0.3919, 0.1915, 0.6316], ["O", 0.0686, 0.0725, 0.0457], ["O", 0.5698, 0.6039, 0.6391], ["O", 0.1576, 0.2605, 0.834], ["O", 0.206, 0.2279, 0.4269], ["O", 0.6176, 0.5504, 0.8714], ["O", 0.2448, 0.4581, 0.9446], ["O", 0.7121, 0.8652, 0.8815], ["O", 0.5653, 0.2603, 0.0428], ["Sn", 0.1491, 0.4439, 0.102], ["Sn", 0.109, 0.7945, 0.9565], ["O", 0.8207, 0.5871, 0.2676], ["O", 0.6607, 0.4269, 0.1905], ["O", 0.3469, 0.4398, 0.4248], ["O", 0.0597, 0.1672, 0.5968], ["O", 0.6324, 0.5276, 0.4171], ["Sn", 0.8498, 0.4204, 0.1916], ["O", 0.468, 0.7575, 0.4805], ["Sn", 0.1828, 0.7209, 0.2499], ["Al", 0.0548, 0.8468, 0.4362], ["O", 0.4969, 0.7256, 0.9293], ["Sn", 0.3792, 0.5808, 0.9435], ["O", 0.3989, 0.2526, 0.7999], ["Sn", 0.5976, 0.9763, 0.7447], ["O", 0.868, 0.3941, 0.375], ["O", 0.2696, 0.3504, 0.1868], ["O", 0.3287, 0.6309, 0.6192], ["O", 0.8469, 0.6147, 0.8441], ["Sn", 0.0399, 0.2639, 0.4376], ["O", 0.5267, 0.0795, 0.6147], ["O", 0.2682, 0.0824, 0.6716], ["Sn", 0.0557, 0.316, 0.7045], ["O", 0.8951, 0.8048, 0.6957], ["O", 0.0242, 0.1867, 0.2753], ["O", 0.1335, 0.8923, 0.3106], ["O", 0.2586, 0.0672, 0.2353], ["Sn", 0.8486, 0.1174, 0.2824], ["O", 0.7089, 0.7424, 0.4887], ["O", 0.4866, 0.9569, 0.3705], ["Al", 0.2858, 0.3683, 0.8141], ["O", 0.4584, 0.4812, 0.0596], ["O", 0.0369, 0.705, 0.3658], ["Sn", 0.165, 0.0979, 0.9076], ["O", 0.9549, 0.3577, 0.5707], ["O", 0.8566, 0.0983, 0.8962], ["O", 0.0305, 0.4936, 0.7664], ["Sn", 0.2142, 0.7595, 0.6623], ["O", 0.0184, 0.3899, 0.0117], ["O", 0.3473, 0.8031, 0.2324], ["Sn", 0.5722, 0.4508, 0.7285], ["O", 0.4522, 0.9627, 0.0487], ["O", 0.6723, 0.0952, 0.2843]]}, "run_times": ["r²SCAN and HSE06 on the channel's crystal in our DFT code (8 atoms): 8 s on 16 vCPUs (Intel Xeon).", "melt, quench and vibrations of the glass with PET-MAD, 6 runs (116 atoms): 1,803 to 2,078 s each on 4 vCPUs (AMD EPYC).", "r²SCAN relaxation of the glass in our DFT code, 6 runs (116 atoms): 131 to 1,586 s each on 16 vCPUs (AMD EPYC, Intel Xeon).", "levels of the glass in our DFT code, once with HSE06 and twice with dielectric-dependent PBE0, 6 runs (116 atoms): 427 to 1,094 s each on 16 vCPUs (AMD EPYC, Intel Xeon).", "melt and quench of the insulator on the channel with PET-MAD, 10 runs (296 atoms): 557 to 1,936 s each on 16 vCPUs (AMD EPYC, Intel Xeon).", "r²SCAN relaxation of the stack in our DFT code, 10 runs (392 atoms): 195 to 640 s each on 16 vCPUs (AMD EPYC, Intel Xeon)."]}